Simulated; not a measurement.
{"formula": "C13H17Cl2N5O2Pt", "space_group": "P-1", "property": "electric field gradients and quadrupole couplings", "method": {"name": "r²SCAN+rVV10", "program": "dft", "known_error": "In our tests on 74 crystals, 83 quadrupole couplings of various elements lay typically 10% from the measured ones, and within 25% four times in five, though small ones can be far off."}, "notes": ["The gradients are for atoms at rest. Vzz is the tensor's principal value of largest size. A coupling is the size of eQVzz/h, for the isotope's tabulated quadrupole moment Q (Stone, IAEA, INDC(NDS)-0833, 2021). A site's number counts its element's sites in the structure's order.", "Spin–orbit coupling is left out, which can move the gradients at and beside Pt. In our tests it moved some heavy elements' by next to nothing, and Bi's in Bi₂Se₃ by over half.", "Our tests had no ²H, and no ¹⁴N in a molecule. Where water or a CH₃, NH₃ or NH₄ group turns, a measured coupling is an average, and can be far smaller.", "The remaining notes are on the crystal's structure and ground state.", "With spin–orbit coupling a gap in r²SCAN+rVV10 is usually too narrow, so it needn't be nearer the real one than the gap without."], "caution": "Some of these results are doubtful; see the notes after them.", "structure": {"cell": {"a": 6.61, "b": 11.542, "c": 12.196, "alpha": 66.63, "beta": 78.86, "gamma": 75.46}, "sites": [["Pt", "2i", 0.2452, 0.0113, 0.0128], ["C", "2i", -0.0083, 0.2403, 0.3026], ["C", "2i", 0.1919, 0.4105, 0.8915], ["C", "2i", 0.1943, 0.6489, 0.4426], ["C", "2i", 0.2244, 0.3875, 0.786], ["C", "2i", 0.2423, 0.2546, 0.8225], ["C", "2i", 0.2812, 0.1641, 0.7622], ["C", "2i", 0.3147, 0.6285, 0.0496], ["C", "2i", 0.3113, 0.188, 0.6401], ["C", "2i", 0.326, 0.8206, 0.9097], ["C", "2i", 0.3316, 0.9399, 0.8073], ["C", "2i", 0.3457, 0.6914, 0.9263], ["C", "2i", 0.3553, 0.0839, 0.6032], ["C", "2i", 0.3678, 0.9585, 0.6861], ["O", "2i", 0.1324, 0.3045, 0.2054], ["O", "2i", 0.1653, 0.6287, 0.3391], ["N", "2i", 0.1912, 0.2975, 0.9845], ["N", "2i", 0.2207, 0.2019, 0.9445], ["N", "2i", 0.2793, 0.7161, 0.1017], ["N", "2i", 0.2858, 0.8327, 0.0184], ["N", "2i", 0.2907, 0.042, 0.8409], ["H", "2i", 0.0528, 0.8313, 0.7204], ["H", "2i", 0.0698, 0.1908, 0.3848], ["H", "2i", 0.0794, 0.6092, 0.5179], ["H", "2i", 0.149, 0.692, 0.6817], ["H", "2i", 0.1743, 0.2824, 0.076], ["H", "2i", 0.1662, 0.4993, 0.9065], ["H", "2i", 0.17, 0.7522, 0.4202], ["H", "2i", 0.2296, 0.3293, 0.2404], ["H", "2i", 0.235, 0.4572, 0.6958], ["H", "2i", 0.2306, 0.5391, 0.3482], ["H", "2i", 0.2438, 0.7005, 0.1935], ["H", "2i", 0.3026, 0.2849, 0.5744], ["H", "2i", 0.3163, 0.5287, 0.1053], ["H", "2i", 0.3534, 0.6053, 0.469], ["H", "2i", 0.3816, 0.6514, 0.8568], ["H", "2i", 0.3794, 0.1028, 0.5078], ["H", "2i", 0.4035, 0.8758, 0.6594], ["Cl", "2i", 0.1902, 0.9713, 0.2156], ["Cl", "2i", 0.4069, 0.3692, 0.3368]], "relaxed_in": "r²SCAN+rVV10", "starting_structure": "a measured one from the Crystallography Open Database"}, "values": {"sites": {"Pt": {"Vzz_1e21_V_per_m2": null}, "C1": {"Vzz_1e21_V_per_m2": 4.29, "asymmetry": 0.08}, "C2": {"Vzz_1e21_V_per_m2": -2.48, "asymmetry": 0.09}, "C3": {"Vzz_1e21_V_per_m2": 4.11, "asymmetry": 0.12}, "C4": {"Vzz_1e21_V_per_m2": 1.59, "asymmetry": 0.53}, "C5": {"Vzz_1e21_V_per_m2": -1.88, "asymmetry": 0.16}, "C6": {"Vzz_1e21_V_per_m2": -2.4, "asymmetry": 0.51}, "C7": {"Vzz_1e21_V_per_m2": -2.63, "asymmetry": 0.13}, "C8": {"Vzz_1e21_V_per_m2": 2.92, "asymmetry": 0.28}, "C9": {"Vzz_1e21_V_per_m2": -1.87, "asymmetry": 0.15}, "C10": {"Vzz_1e21_V_per_m2": -2.35, "asymmetry": 0.5}, "C11": {"Vzz_1e21_V_per_m2": 1.61, "asymmetry": 0.7}, "C12": {"Vzz_1e21_V_per_m2": 3.62, "asymmetry": 0.03}, "C13": {"Vzz_1e21_V_per_m2": 2.7, "asymmetry": 0.26}, "O1": {"Vzz_1e21_V_per_m2": -16.7, "asymmetry": 0.84, "isotope": "17O", "quadrupole_coupling_size_MHz": 10.3, "highest_NQR_line_MHz": 2.81}, "O2": {"Vzz_1e21_V_per_m2": -16.1, "asymmetry": 0.92, "isotope": "17O", "quadrupole_coupling_size_MHz": 9.96, "highest_NQR_line_MHz": 2.67}, "N1": {"Vzz_1e21_V_per_m2": 6.48, "asymmetry": 0.6, "isotope": "14N", "quadrupole_coupling_size_MHz": 3.2, "highest_NQR_line_MHz": 2.89}, "N2": {"Vzz_1e21_V_per_m2": 6.6, "asymmetry": 0.06, "isotope": "14N", "quadrupole_coupling_size_MHz": 3.26, "highest_NQR_line_MHz": 2.5}, "N3": {"Vzz_1e21_V_per_m2": 6.44, "asymmetry": 0.58, "isotope": "14N", "quadrupole_coupling_size_MHz": 3.18, "highest_NQR_line_MHz": 2.85}, "N4": {"Vzz_1e21_V_per_m2": 6.46, "asymmetry": 0.04, "isotope": "14N", "quadrupole_coupling_size_MHz": 3.19, "highest_NQR_line_MHz": 2.42}, "N5": {"Vzz_1e21_V_per_m2": 2.25, "asymmetry": 0.95, "isotope": "14N", "quadrupole_coupling_size_MHz": 1.11, "highest_NQR_line_MHz": 1.1}, "H1": {"Vzz_1e21_V_per_m2": 2.75, "asymmetry": 0.09, "isotope": "2H", "quadrupole_coupling_size_MHz": 0.19, "highest_NQR_line_MHz": 0.147}, "H2": {"Vzz_1e21_V_per_m2": 2.75, "asymmetry": 0.09, "isotope": "2H", "quadrupole_coupling_size_MHz": 0.19, "highest_NQR_line_MHz": 0.147}, "H3": {"Vzz_1e21_V_per_m2": 2.67, "asymmetry": 0.09, "isotope": "2H", "quadrupole_coupling_size_MHz": 0.184, "highest_NQR_line_MHz": 0.142}, "H4": {"Vzz_1e21_V_per_m2": 2.65, "asymmetry": 0.09, "isotope": "2H", "quadrupole_coupling_size_MHz": 0.183, "highest_NQR_line_MHz": 0.142}, "H5": {"Vzz_1e21_V_per_m2": 2.22, "asymmetry": 0.19, "isotope": "2H", "quadrupole_coupling_size_MHz": 0.153, "highest_NQR_line_MHz": 0.122}, "H6": {"Vzz_1e21_V_per_m2": 2.95, "asymmetry": 0.08, "isotope": "2H", "quadrupole_coupling_size_MHz": 0.204, "highest_NQR_line_MHz": 0.157}, "H7": {"Vzz_1e21_V_per_m2": 2.75, "asymmetry": 0.08, "isotope": "2H", "quadrupole_coupling_size_MHz": 0.19, "highest_NQR_line_MHz": 0.146}, "H8": {"Vzz_1e21_V_per_m2": 3.23, "asymmetry": 0.18, "isotope": "2H", "quadrupole_coupling_size_MHz": 0.223, "highest_NQR_line_MHz": 0.177}, "H9": {"Vzz_1e21_V_per_m2": 3.01, "asymmetry": 0.07, "isotope": "2H", "quadrupole_coupling_size_MHz": 0.208, "highest_NQR_line_MHz": 0.16}, "H10": {"Vzz_1e21_V_per_m2": 3.26, "asymmetry": 0.17, "isotope": "2H", "quadrupole_coupling_size_MHz": 0.225, "highest_NQR_line_MHz": 0.179}, "H11": {"Vzz_1e21_V_per_m2": 2.15, "asymmetry": 0.23, "isotope": "2H", "quadrupole_coupling_size_MHz": 0.149, "highest_NQR_line_MHz": 0.12}, "H12": {"Vzz_1e21_V_per_m2": 2.83, "asymmetry": 0.05, "isotope": "2H", "quadrupole_coupling_size_MHz": 0.196, "highest_NQR_line_MHz": 0.149}, "H13": {"Vzz_1e21_V_per_m2": 2.88, "asymmetry": 0.08, "isotope": "2H", "quadrupole_coupling_size_MHz": 0.199, "highest_NQR_line_MHz": 0.153}, "H14": {"Vzz_1e21_V_per_m2": 2.7, "asymmetry": 0.08, "isotope": "2H", "quadrupole_coupling_size_MHz": 0.187, "highest_NQR_line_MHz": 0.144}, "H15": {"Vzz_1e21_V_per_m2": 2.8, "asymmetry": 0.07, "isotope": "2H", "quadrupole_coupling_size_MHz": 0.194, "highest_NQR_line_MHz": 0.149}, "H16": {"Vzz_1e21_V_per_m2": 2.88, "asymmetry": 0.03, "isotope": "2H", "quadrupole_coupling_size_MHz": 0.199, "highest_NQR_line_MHz": 0.151}, "H17": {"Vzz_1e21_V_per_m2": 2.75, "asymmetry": 0.07, "isotope": "2H", "quadrupole_coupling_size_MHz": 0.19, "highest_NQR_line_MHz": 0.146}, "Cl1": {"Vzz_1e21_V_per_m2": 19.8, "asymmetry": 0.09, "Vzz_axis": "towards a neighbouring Pt", "isotope": "35Cl", "quadrupole_coupling_size_MHz": 39.1, "highest_NQR_line_MHz": 19.6}, "Cl2": {"Vzz_1e21_V_per_m2": -2.71, "asymmetry": 0.75, "Vzz_axis": "at 87° to the line to its nearest atom, an H", "isotope": "35Cl", "quadrupole_coupling_size_MHz": 5.36, "highest_NQR_line_MHz": 2.92}}}, "ground_state": {"method": "r²SCAN+rVV10", "program": "dft", "energy_above_hull_meV_per_atom": 245, "magnetic_order": "none"}, "notes_on_the_results": {"notes": ["In 10²¹ V/m², Vzz comes out as +8.7 (asymmetry 0.20) at Pt. That isn't given as a value, since it's what is left of large parts that cancel, on which our codes have disagreed.", "By Löwdin's projections, Cl1's p orbital along the axis of Vzz holds 1.63 electrons, and the two across it 1.96 each on average; Cl2's p orbital along the axis of Vzz holds 1.94 electrons, and the two across it 1.87 each on average. These counts move charge from anions to cations, so they compare only between sites with like neighbours, and to about 0.03 electron. In our tests such counts followed large changes of a gradient, but not always those of about 10%.", "Where the asymmetry is near 1, Vzz's sign and axis say little.", "The remaining notes are on the crystal's structure and ground state.", "Its volume ends 7% smaller than in the measured structure from which it began. The calculation leaves out thermal and zero-point expansion.", "The ground state's band edges weren't searched for again with spin–orbit coupling, so its gap with that may be too wide.", "In our tests on crystals of molecules, so narrow a gap in r²SCAN+rVV10 was typically 25 to 40% narrower than HSE06's."]}, "run_times": {"this_property": ["r²SCAN+rVV10 single point with electric field gradients (80 atoms, 60 k-points): 43 s on 16 vCPUs (Intel Xeon).", "r²SCAN+rVV10 single point (80 atoms, 60 k-points): 89 s on 16 vCPUs (Intel Xeon).", "Together these used 35 vCPU-minutes."]}}